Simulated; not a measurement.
{"formula": "Cu4SnP10", "space_group": "R3m", "property": "quasiparticle band gap", "method": {"name": "G₀W₀ from r²SCAN with the DFT code's correction for the incomplete basis, without phonons or spin–orbit coupling, but for the values that name the coupling", "program": "The DFT code, with the basis correction from", "known_error": "In our tests on 40 compounds of Cu, G₀W₀ from r²SCAN with the basis correction and the self-energy's diagonal alone missed 26 measured band gaps by 0.3 eV on average (by 14% in the median) and by 0.8 at worst, and was too wide in 6 and too narrow in 20. It lay from 0.19 eV below to 0.78 eV above the 14 measured optical gaps, which excitons can lower, and differed from them by 7% in the median. Spin–orbit coupling was included in those tests."}, "notes": ["For the gap with spin–orbit coupling, each band edge is moved as the coupling moves it in r²SCAN.", "Coordinates of k are in the reciprocal axes of the conventional cell."], "structure": {"cell": {"a": 7.276, "c": 17.762}, "sites": [["Cu", "3a", 0, 0, 0], ["Cu", "9b", 0.1632, 0.8368, 0.2067], ["Sn", "3a", 0, 0, 0.4279], ["P", "3a", 0, 0, 0.873], ["P", "9b", 0.1631, 0.8369, 0.832], ["P", "9b", 0.1647, 0.8353, 0.7092], ["P", "9b", 0.1713, 0.8287, 0.3326]], "relaxed_in": "r²SCAN", "starting_structure": "a calculated one from the Materials Project"}, "values": {"band_gap_eV": 0.98, "gap_type": "indirect", "valence_top_at": "Γ", "conduction_bottom_at": "zone-boundary point k = (0, 0, 1.5)", "least_direct_gap_eV": 1.43, "least_direct_gap_at": "zone-boundary point k = (0.5, 0, 0.5)", "numerical_error_eV": 0.25, "quasiparticle_weight_at_valence_top": 0.74, "quasiparticle_weight_at_conduction_bottom": 0.78, "gap_between_the_same_states_in_r²SCAN_eV": 0.59, "gap_between_the_same_states_with_bare_exchange_eV": 6.5, "band_gap_with_spin_orbit_eV": 0.98, "least_direct_gap_with_spin_orbit_eV": 1.43}, "ground_state": {"method": "r²SCAN", "program": "dft", "energy_above_hull_meV_per_atom": 0, "band_gap_eV": 0.59, "band_gap_with_spin_orbit_eV": 0.59, "magnetic_order": "none"}, "notes_on_the_results": {"notes": ["On 64 k-points, with the screening and the empty bands cut off at 100 eV, G₀W₀'s gap is an unconverged 0.71 eV between the final edge states. Extrapolating the mesh, from 16 and 64 points, changes that by +0.01 eV. The DFT code's own correction for the incomplete basis, taken from two further runs on that finer mesh, one without it and one with it and with the program's own choice of bands and screening cutoff, changes it by +0.25 eV. The numerical error is about ±0.25 eV, mostly from the basis. The basis's share of that error isn't measured for this crystal, but is taken as 40% of the correction, and at least 0.25 eV.", "The compact d levels of Cu converge very slowly with the basis in GW, so where they form a band edge, the gap rests on the DFT code's correction for that basis, and may be off by a few tenths of an eV.", "Spin–orbit coupling changes r²SCAN's gap by under 0.02 eV.", "As is usual, this G₀W₀ takes only the self-energy's diagonal, and linearises the quasiparticle equation. The weights Z are from the runs without the basis correction.", "The DFT code gives the quasiparticle levels and their correction for the basis, and our own scripts extrapolate them in k-points and interpolate them onto a denser mesh of k-points."]}, "run_times": {"this_property": ["G₀W₀@r²SCAN quasiparticle energies with their ground state (15 atoms, 16 k-points, 686 bands, 100 eV screening cutoff): 38 s on 4 vCPUs (AMD EPYC).", "G₀W₀@r²SCAN quasiparticle energies with their ground state (15 atoms, 4×4×4 k-mesh, 686 bands, 100 eV screening cutoff): 83 s on 16 vCPUs (AMD EPYC).", "r²SCAN single point with band energies (15 atoms, 108 k-points, bands at 7 k-points): 16 s on 4 vCPUs (AMD EPYC).", "G₀W₀@r²SCAN quasiparticle energies without the basis correction, with their ground state (15 atoms, 4×4×4 k-mesh, 686 bands, 100 eV screening cutoff): 4.6 min on 4 vCPUs (Intel Xeon).", "G₀W₀@r²SCAN quasiparticle energies with the basis correction, with their ground state (15 atoms, 4×4×4 k-mesh, 423 bands, 100 eV screening cutoff): 4.2 min on 4 vCPUs (Intel Xeon).", "r²SCAN+SOC single point with band energies (15 atoms, 4×4×4 k-mesh, with a search for the band edges over many further k-points): 17 s on 16 vCPUs (AMD EPYC).", "Together these used 65 vCPU-minutes."]}}